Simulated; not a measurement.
{"formula": "InNbO4", "space_group": "P2/c", "property": "relaxed structure and ground state", "method": {"name": "vdW-DF-cx", "program": "VASP 6.6.1", "in_general": "The crystal is relaxed with density functional theory in VASP, a plane-wave PAW code, using vdW-DF-cx, a nonlocal van der Waals functional, with spin. DFT starts from a learned potential's guess (PET-MAD or PET-OMat) where that lies near the starting structure, and from the starting structure too where the guess goes far. A few collinear magnetic orders are tried wherever a moment survives, and the relaxation keeps the starting symmetry unless such an order lowers it. All this is at 0 K, for perfectly ordered crystals, without zero-point energy, spin–orbit coupling or a Hubbard U. VASP gives the energies, forces and stresses, and our own optimiser moves the atoms and the cell, with the stress corrected for the finite cutoff."}, "values": {"volume_Å3_per_atom": 12.1, "density_g_per_cm3": 6.21, "formation_energy_eV_per_atom": -2.347, "band_gap_eV": 3.24, "least_direct_gap_eV": 3.38, "magnetic_order": "none"}, "structure": {"cell": {"a": 4.856, "b": 5.805, "c": 5.153, "beta": 91.02}, "sites": [["In", "2e", 0, 0.1817, 0.25], ["Nb", "2f", 0.5, 0.6776, 0.25], ["O", "4g", 0.2414, 0.1176, 0.5985], ["O", "4g", 0.2843, 0.3991, 0.0613]], "relaxed_in": "vdW-DF-cx", "starting_structure": "a measured one from the Crystallography Open Database", "before_relaxation": {"space_group": "P2/c", "cell": {"a": 4.835, "b": 5.771, "c": 5.144, "beta": 91.13}, "sites": [["In", "2e", 0, 0.1825, 0.25], ["Nb", "2f", 0.5, 0.6779, 0.25], ["O", "4g", 0.24, 0.118, 0.599], ["O", "4g", 0.283, 0.398, 0.062]]}}, "measured": ["Measured at an unlisted temperature: a = 4.835 Å, b = 5.771 Å, c = 5.144 Å and β = 91.13° (Brixner and Chen, Materials Research Bulletin 15, 607, 1980; COD 1524100). The relaxed volume is 1.2% larger. In the measured cell, the relaxed fractional coordinates put every atom within 0.01 Å of its measured place."], "notes_on_the_results": {"notes": ["Relaxed InNbO₄: space group P2/c, 12 atoms in the primitive cell, 12.10 Å³ per atom, 6.21 g/cm³", "Neighbours: In has 6 O (2 at 2.12, 2 at 2.16 and 2 at 2.24 Å) [InO₆ octahedron, angles 79 to 107°]. Nb has 6 O (2 at 1.89, 2 at 1.98 and 2 at 2.15 Å) [NbO₆ octahedron, uneven bonds, angles 74 to 102°]. O1 has 1 Nb at 1.89 Å and 2 In at 2.16 and 2.24 Å. O2 has 2 Nb at 1.98 and 2.15 Å and 1 In at 2.12 Å. The shortest Nb–Nb distance is 3.30 Å, In–In 3.33 Å and In–Nb 3.60 Å.", "Formation energy: −2.347 eV per atom, from tetragonal In (space group I4/mmm), bcc Nb (space group Im-3m) and O₂ molecules.", "Magnetism: no moments survive from a start with parallel spins.", "Band gap (vdW-DF-cx): 3.24 eV, indirect, from a point near k = (0.31, 0, −0.25) to a point near k = (0.17, 0, 0.49). The least direct gap is 3.38 eV, at the zone-boundary point k = (0, 0.5, 0). Here k is in the reciprocal axes of the conventional cell."]}, "run_times": {"this_calculation": ["VASP, vdW-DF-cx single point, 2 runs (12 atoms): 83 s (36 k-points, spin-polarised, light settings) and 1.8 min (150 k-points) on 16 vCPUs.", "The learned potential PET-OMat, finite-difference Hessian to precondition DFT's relaxation (12 atoms): 10 s on 4 vCPUs (AMD EPYC).", "VASP, vdW-DF-cx relaxation (12 atoms, 36 k-points, 3 steps): 2.0 min on 16 vCPUs (Intel Xeon).", "VASP, vdW-DF-cx single point with band energies (12 atoms, 72 k-points, bands at 257 k-points): 5.1 min on 16 vCPUs (AMD EPYC).", "Together these used 2.8 vCPU-hours."]}}